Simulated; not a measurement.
{"fragment": "RuCp", "formula": "RuC5H5", "covered_by": "N*, 4 in the cell, or 3.9 a nm²", "abbreviations": {"Cp": "cyclopentadienyl, C5H5"}, "face": "Ru(0001)", "about": "Part of a network of reactions for the thermal atomic layer deposition of Ru on itself. The slab was cut from the crystal at rev-vdW-DF2's lattice (a = 2.711, c = 4.276 Å), and is 6.4 Å thick, with its lowest 50% of atoms held. In rev-vdW-DF2's tests of this slab with Cl, CO and an adatom, a finer k-mesh than the energies' moved an energy of adsorption by up to 0.01 eV (0.5%), a wider cell (where the site was the same) by 0.01 eV (0.6%), and more held layers by 0.07 eV (3.3%), where the percentages are of those energies' mean size.", "method": "Plane-wave PAW DFT in our DFT code. rev-vdW-DF2 made the structures and vibrations, from starts that learned potentials proposed, and r²SCAN+rVV10, optB88-vdW and RPBE are single points on those structures. optB88-vdW is close kin to rev-vdW-DF2, so their agreement shows little. RPBE has no dispersion, so it binds large fragments too weakly, to the slab and to each other. A star marks what is adsorbed. Energies are electronic, with no zero-point energy unless they say so. PET-MAD ran with D3 dispersion. The slab is Ru64, with its lowest 32 atoms held, in a cell of 1.02 nm² by 25 Å, with a dipole correction. Its k-mesh is 2×2 shifted for structures and 3×3 shifted for energies, which are extrapolated from a Gaussian smearing of 0.2 eV. Each energy had a search for lower electronic states. rev-vdW-DF2's also tested for a magnet, and the other methods have spin only where it found one. In a bond or a structure the slab's atoms are marked (s) and the layer's (l), and z is from the slab's highest atom under the layer alone. Atoms count as bonded within 1.22 times the sum of their covalent radii plus 0.1 Å, and hollows of different stacking aren't told apart. Wavenumbers are with the slab held still, so by the reduced mass the stretch of a bond to one of its atoms is too low, by up to about half where that atom is much the lighter. The layer is held still too, so the stretch of a heavy atom's bond to one of its light atoms can be several times too low. The layer's copies are spectators, and whatever the equation names is added to them. Every structure has that same count, which stay whole on the slab but are arranged anew, and its energy is taken against the layer alone, as its own search arranged it, which needn't be the lowest way. What is added can squeeze the spectators into the rest of a small cell, which can cost more than on a wide face at this coverage. Only a metal atom that is added, bare or in a complex, may bond to spectators, and not if one of its ligands is their like. Any other bond to one counts as another species, and so as another step. Whether such a layer would form, or last at a process's temperature, isn't tested here.", "the_layer_alone_in_rev-vdW-DF2": {"copies_by_their_bonds": {"N to 3 Ru": 4}}, "known_errors": ["Against 9 binding energies of H, O and small molecules on Ru, Rh and Ir, derived from measurements, the mean absolute error was 0.33 eV (29% of the mean size) in rev-vdW-DF2, 0.49 (43%) in r²SCAN+rVV10, 0.33 (29%) in optB88-vdW and 0.29 (25%) in RPBE. In rev-vdW-DF2, all of them were too strong. RPBE's error is mostly that of NH₃ and two alkanes, which it binds too weakly or not at all. In rev-vdW-DF2, 7 differences between them of over 0.2 eV (0.61 on average) were 25% off, and 100% had the right sign. So rev-vdW-DF2 missed our pass mark (0.2 eV and 25%, with differences under 50% off and 85% right in sign). Trends between faces are barely tested. No measured case had a halogen, a precursor or a large ligand, or was on Mo or a compound.", "In all 26 whole reactions that were checked against tabulated enthalpies (of metal halides, carbonyls and RuO₄), all four methods put the way from the gaseous precursor to the film too far uphill, by a mean 1.6 to 1.9 eV a molecule (47% to 57% of the mean size). Their spread doesn't show this error, and how it's shared among the steps is unknown.", "That check is of clean faces. Among spectators only two values were checked, water's binding among O on Ru and CO's barrier to burning among O on Rh (with 0.44 of a layer, against the measured 0.5), and the mean absolute error was 0.18 eV (20% of the mean size) in rev-vdW-DF2, 0.33 (37%) in r²SCAN+rVV10, 0.18 (21%) in optB88-vdW and 0.27 (30%) in RPBE. These are too few for a pass.", "A lower arrangement may exist. A fragment that is no step's reactant has seldom had such a start.", "Of 161 random states and tops on covered faces, a search twice as long from another seed found one lower by over 0.1 eV for 29 (18%), by 1.12 eV at most, and only a higher one for 25. It found one for 1 of the 2 that had none.", "In 14 random cases with no spin in the narrower cells, VASP's r²SCAN+rVV10 gave the saddles' heights over their two ends within 0.008 eV of this program's on average (1.0% of their mean size), and 0.04 eV at worst."], "search": "The learned potential PET-MAD relaxed 56 starts, and then 32 changes to the lowest. Another learned potential relaxed the lowest again. DFT relaxed 2 of the proposed structures.", "reaction": "Ru(solid) + 5 CH4(g) → Ru(Cp)* + 7.5 H2(g)", "its_energy_eV": {"covered": {"rev-vdW-DF2": 4.93, "r²SCAN+rVV10": 5.52, "optB88-vdW": 4.87, "RPBE": 6.16, "range": "1.29 eV, 24% of their mean size (0.65 eV without RPBE)", "signs": "agree"}, "clean": {"rev-vdW-DF2": 4.95, "r²SCAN+rVV10": 5.45, "optB88-vdW": 4.89, "RPBE": 6.16}}, "rise_from_the_clean_face_eV": {"rev-vdW-DF2": -0.02, "r²SCAN+rVV10": 0.07, "optB88-vdW": -0.02, "RPBE": 0.0, "range": "0.09 eV, of values near zero (0.09 eV without RPBE)", "signs": "too near zero to tell"}, "in_rev-vdW-DF2": {"bonded": "Ru to 3 Ru; Ru to a spectator's N", "bonded_on_the_clean_face": "Ru to 3 Ru", "bonds_to_the_slab_Å": {"Ru1–Ru(s)": [2.58, 2.72, 2.76]}, "own_bonds_Å": {"Ru1–C2": 2.2, "Ru1–C4": 2.19, "C2–C4": 1.43, "Ru1–C6": 2.22, "C4–C6": 1.44, "Ru1–C8": 2.26, "C6–C8": 1.43, "Ru1–C10": 2.22, "C2–C10": 1.44, "C8–C10": 1.43}, "bader_charge_e": 0.47, "bader_charges_e": {"Ru1": 0.56, "C2": -0.1, "C4": -0.1, "C6": -0.09, "C8": -0.1, "C10": -0.09}, "work_function_eV": {"the_layer_alone": 5.59, "with_it": 4.59}, "wavenumbers_cm-1": "39 46 73 88 122 177 346 355 361 561 572 789 802 806 814 819 873 890 985 990 1038 1041 1096 1241 1334 1335 1395 1400 3132 3136 3144 3148 3155", "to_the_nearest_spectators_Å": ["Ru1–N(l) 1.94", "H11–N(l) 2.91", "H7–N(l) 3.20"], "structure_Å": "Ru1 0.00 0.00 2.13; C2 -0.46 0.59 4.20; H3 -1.47 0.80 4.53; C4 0.19 -0.69 4.21; H5 -0.25 -1.63 4.54; C6 1.51 -0.52 3.67; H7 2.24 -1.31 3.52; C8 1.69 0.86 3.36; H9 2.58 1.31 2.93; C10 0.47 1.54 3.66; H11 0.28 2.60 3.50; Ru(s) -0.10 -1.71 -0.04; Ru(s) -1.49 0.70 -0.03; Ru(s) 1.29 0.58 -0.03; N(l) -1.44 -0.89 1.18; N(l) 1.25 3.80 1.03; N(l) 2.60 -3.28 1.03"}, "run_times": ["a search for a fragment's layers with the learned potential PET-MAD (84 atoms): 798 s on 16 vCPUs (AMD EPYC).", "anneals by molecular dynamics, and relaxations with a learned potential, and not DFT (68 atoms): 113 s on one shared H100.", "relaxations with a learned potential, and not DFT, 2 runs (68 to 79 atoms): 1 to 2 s each on one shared H100.", "rev-vdW-DF2 relaxation of a slab in our DFT code, 6 runs (68 to 79 atoms): 31 to 370 s each on 16 vCPUs (AMD EPYC, Intel Xeon).", "rev-vdW-DF2 single point on a slab in our DFT code, with a search for lower electronic states, 4 runs (68 to 79 atoms): 24 to 377 s each on 16 vCPUs (AMD EPYC, Intel Xeon).", "a search for a fragment's poses with the learned potential PET-MAD (75 atoms): 239 s on 16 vCPUs (AMD EPYC).", "a search for a fragment's poses among spectators with the learned potential PET-MAD (79 atoms): 238 s on 16 vCPUs (AMD EPYC).", "r²SCAN+rVV10 single point on a slab in our DFT code, with a search for lower electronic states, 2 runs (68 to 79 atoms): 135 to 287 s each on 16 vCPUs (AMD EPYC, Intel Xeon).", "optB88-vdW single point on a slab in our DFT code, with a search for lower electronic states, 2 runs (68 to 79 atoms): 167 to 219 s each on 16 vCPUs (Intel Xeon).", "RPBE single point on a slab in our DFT code, with a search for lower electronic states, 2 runs (68 to 79 atoms): 46 to 56 s each on 16 vCPUs (AMD EPYC).", "rev-vdW-DF2 force constants of an adsorbate by finite differences in our DFT code, 2 runs (79 atoms): 478 to 549 s each on 16 vCPUs (AMD EPYC)."]}